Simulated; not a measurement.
{"formula": "CaPtInGa", "space_group": "C2/m", "property": "orbital make-up of the electronic states", "method": {"name": "r²SCAN, with Löwdin's projections of the states", "program": "our DFT code", "known_error": "In our tests on 61 crystals, our DFT code and VASP agreed within 0.05 eV on a centre and 1 point on a share nine times in ten, but another choice of orbitals often changes a share by 10 to 60% of itself, and typically moves a centre by 0.1 eV, or by 0.3 for an early metal's d and 0.7 for a metal's p."}, "notes": ["Our DFT code projects the states on free atoms' orbitals, made orthogonal by Löwdin's method, and our own script averages over energy, so counts and shares are approximate.", "A shell's centre is the mean energy of the middle 80% of its filled states, over all its element's atoms, and its marks are the means around their 10% and 90% points. Its count includes its share of the bonds, so a formally empty shell has one too.", "Energies are from the Fermi level, and states are counted down to −12 eV, or −17 for In 5s, In 5p, Ga 4s and Ga 4p. A shell may have gaps between its marks, so its centre is a mean and needn't be a level. Weight in a distant band can pull a mark far out, and the centre too.", "Densities of states are of both spins, and are converged to about 5%, except beside narrow peaks and in dips. Those at the Fermi level are averaged over about 0.1 eV, so beside a steep edge they take in its tail.", "The rest of the states lies in shells that aren't named, such as most elements' outer s, or in no orbital, as between the atoms. Most metals' empty p shells aren't projected on, so their neighbours' counts and shares take in part of that weight.", "The empty d shell of Ca is projected on for the shares, and not for the counts.", "The d shell of Ca is wide enough to take in part of the neighbours' states, so its weight at the Fermi level can be too high.", "These states are calculated without spin–orbit coupling, which would split In 5p and Pt 5d."], "structure": {"cell": {"a": 10.39, "b": 4.319, "c": 7.455, "beta": 91.37}, "sites": [["Ca", "4i", 0.0694, 0, 0.2733], ["Pt", "4i", 0.2131, 0, 0.7262], ["In", "4i", 0.3556, 0, 0.0503], ["Ga", "4i", 0.3532, 0, 0.4437]], "relaxed_in": "r²SCAN", "starting_structure": "a calculated one from the Open Quantum Materials Database"}, "values": {"filled_shells": {"Pt 5d": {"electrons_per_atom": 9.1, "centre_eV": -3.53, "lower_mark_eV": -4.9, "upper_mark_eV": -2.1}, "In 5s": {"electrons_per_atom": 1.2, "centre_eV": -5.82, "lower_mark_eV": -8.6, "upper_mark_eV": -1.6}, "In 5p": {"electrons_per_atom": 2.4, "centre_eV": -2.99, "lower_mark_eV": -7.0, "upper_mark_eV": -0.5}, "Ga 4s": {"electrons_per_atom": 1.3, "centre_eV": -6.44, "lower_mark_eV": -9.0, "upper_mark_eV": -1.7}, "Ga 4p": {"electrons_per_atom": 2.4, "centre_eV": -2.99, "lower_mark_eV": -6.8, "upper_mark_eV": -0.5}}, "states_at_the_fermi_level_per_eV_per_atom": 0.39, "mean_states_per_eV_per_atom_in_ranges_from_the_fermi_level": {"−1.5 to 0 eV": 0.42, "−0.3 to 0 eV": 0.39, "0 to 0.3 eV": 0.38, "0 to 1.5 eV": 0.3}, "shares_at_the_fermi_level_percent": {"Ga 4p": 27, "In 5p": 26, "Ca 3d": 19, "Pt 5d": 12, "In 5s": 3, "Ga 4s": 3, "the rest": 9}, "states_at_the_fermi_level_per_eV_per_atom_of_its_element": {"Ca 3d": 0.3, "Pt 5d": 0.19, "In 5s": 0.054, "In 5p": 0.41, "Ga 4s": 0.049, "Ga 4p": 0.42}}, "ground_state": {"method": "r²SCAN", "program": "our DFT code", "energy_above_hull_meV_per_atom": 0, "magnetic_order": "none"}, "notes_on_the_results": {"notes": ["Within 1.5 eV of the Fermi level the density of states, per eV and atom and averaged over about 0.1 eV, is highest (0.52) at −0.90 eV. Within 1.5 eV of the Fermi level it is lowest (0.22) at +1.20 eV."]}, "run_times": {"this_property": ["Our DFT code, r²SCAN single point with density of states, 2 runs (8 atoms, 405 k-points, 2,601-point k-mesh for the density of states): 41 to 42 s each on 16 vCPUs (AMD EPYC).", "Of these, the runs added for the analysis of the shells (methods run: r²SCAN) used 11 vCPU-minutes.", "Of these, the runs added for the analysis of the Fermi level (methods run: r²SCAN) used 11 vCPU-minutes.", "A calculation may also rest on runs that weren't added for it."]}}